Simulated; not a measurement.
{"material": "amorphous Al₃O₃N", "defect": "interstitial Al", "method": "These results are calculated by density functional theory, in the hybrid HSE06 unless a key names another functional. The film is modelled by 6 periodic cells, with no surface, which were chosen from 12 for a low energy and a wide gap. First the learned potential PET-MAD-S 1.6 quenched them from the melt at about 60 K/ps, with springs to keep hot anions from pairing. r²SCAN then aged each by keeping whichever of over 100 local disturbances lowered it, and r²SCAN+rVV10 relaxed it to zero stress. Plain r²SCAN then relaxed its atoms once more. Each site is a random hollow of a cell. The film only relaxes about the defect, and isn't melted or annealed with it. The search can move the defect by a bond or more, and to another place at each charge. Our plane-wave PAW DFT code relaxed each charge at fixed volume and spin, first in r²SCAN (500 eV) from distorted starts and from the neighbouring charges' structures, and then in HSE06 (450 eV) from the best of those, at the k-point (¼, ¼, ¼), with Γ too for the band edges. Spin–orbit coupling and zero-point motion are left out. Charged cells have Kumagai and Oba's correction, and vertical levels that of Gake et al., both in our own code, with the film's dielectric constants from perturbation theory in r²SCAN, at Γ in one to three of its cells.", "known_error": "In our tests, mostly on vacancies, H and main-group guests in oxides and nitrides, a site's thermodynamic level in HSE06 moved by 0.05 eV in VASP at the same structures (root mean square), by 0.2 in a cell four times as large, and by 0.2 with 60% more starts, which moved a mean of six sites by 0.1. Most hardly moved, and a few by 1 eV or more. Those starts moved HSE06's vertical levels by 0.4 eV, and formation energies in both HSE06 and r²SCAN by 0.2, apart from two sites in Si₃N₄. Where we compared them, HSE06's gaps of such cells lay from about 1.5 eV under measured ones (SiO₂ and AlN) to about 1 over (Nb₂O₅), so whether a level near an edge is in a real film's gap isn't settled.", "check_against_measurements": "We found no measured level of an identified defect in an amorphous nitride. In HSE06, eleven vertical levels in amorphous oxides were 0.9 eV from measured absorption, photoemission and detrapping energies (root mean square), which misses our bar of 0.6, though an absorption also has the attraction that these leave out. The error in a change was 1.2 eV, against 2.1 for predicting none. HSE06's thermodynamic levels in two silicate glasses failed against redox potentials in melts: under 80% of pairs were in order, and changes were worse than predicting none. A melt compensates each charge and these cells don't, and the errors follow the defect's charge, by about 1 eV for each unit.", "definitions": "A level is the Fermi level at which two relaxed charges are equal in energy, whatever barrier lies between them. A vertical level keeps the atoms of its first charge, and has no attraction between electron and hole. Each method's edges are its own highest filled and lowest empty levels of the same cell with nothing added. They can be tail states, and they and the film's own traps can lie on the miscoordinated atoms that a fast quench leaves. U is the level at which a charge gains an electron less that at which it loses one. It is given only at sites where every carrier is on or beside the defect, so its mean needn't be the difference of the mean levels. A carrier counts as spread if under about half of it lies in a sphere of 15 atoms' volume. So small a cell can't hold a shallow, hydrogen-like state. A state with no unpaired electron is spin-restricted. Each method has its own state of each charge, which is the lowest that it found, except that one with a spread carrier has to be 0.7 eV lower to count, and one with a carrier trapped elsewhere 0.5 eV. Charges that weren't tried can be lower, as the film itself can trap further carriers. A bond is any contact within 0.45 Å of the covalent radii's sum that no third atom bridges at over 80°. Formation energies have the Fermi level at the method's own valence edge, and exchange atoms with fcc Al. They leave out what the glass itself gained, where undoing the defect shows a gain. An atom's spin or share is that in its Voronoi cell.", "charges_tried": ["+3", "+2", "+1"], "site": "4 of 6", "place_angstrom": [1.09, 4.08, 6.74], "the_host_cells_atoms_by_number_of_bonds_in_r2scan": {"Al": {"4": 29, "5": 16, "6": 3}, "N": {"4": 16}, "O": {"2": 1, "3": 42, "4": 5}}, "structure_before_relaxing_made_from_the_r2scan_host": {"lattice_angstrom": [[10.867, 0.032, 0.323], [0.03, 10.801, -0.168], [0.323, -0.176, 10.201]], "positions_angstrom": {"Al1": [8.42, 8.91, 3.01], "Al2": [0.63, 2.0, 0.18], "Al3": [10.52, 3.15, 3.04], "Al4": [3.74, 2.81, 6.39], "Al5": [0.48, 2.15, 5.44], "Al6": [8.41, 2.18, 0.56], "Al7": [3.02, 9.29, 7.43], "Al8": [0.79, 8.42, 1.9], "Al9": [9.64, 0.37, 3.91], "Al10": [4.62, 0.62, 4.37], "Al11": [5.89, 6.24, 8.7], "Al12": [7.12, 0.66, 9.19], "Al13": [9.98, 8.2, 4.77], "Al14": [3.56, 6.54, 3.0], "Al15": [8.2, 8.59, 8.22], "Al16": [5.69, 3.24, 8.76], "Al17": [5.46, 9.63, 2.67], "Al18": [10.38, 7.27, 10.14], "Al19": [1.35, 10.23, -0.14], "Al20": [2.68, 3.59, 2.05], "Al21": [4.5, 5.79, 6.05], "Al22": [10.77, 0.24, 8.13], "Al23": [1.92, 7.55, 5.52], "Al24": [1.2, 6.35, 7.61], "Al25": [5.73, 9.75, 7.4], "Al26": [9.29, 10.25, 0.43], "Al27": [5.04, 4.09, 3.75], "Al28": [6.62, 2.37, 5.86], "Al29": [2.7, 4.02, 9.02], "Al30": [7.94, 3.29, 3.18], "Al31": [1.66, 10.26, 5.07], "Al32": [8.18, 10.51, 6.19], "Al33": [10.55, 4.17, 10.3], "Al34": [7.48, 7.21, 5.86], "Al35": [1.64, 0.78, 2.92], "Al36": [6.42, 7.04, 2.78], "Al37": [2.02, 4.36, 4.89], "Al38": [6.06, 8.9, 0.35], "Al39": [4.64, 8.32, 5.11], "Al40": [8.88, 5.59, 8.17], "Al41": [1.63, 6.01, 0.58], "Al42": [3.98, 1.18, 9.07], "Al43": [7.18, 4.75, 0.64], "Al44": [5.55, 2.03, 1.54], "Al45": [8.78, 2.62, 7.37], "Al46": [3.51, 8.38, 0.39], "Al47": [9.34, 6.14, 2.41], "Al48": [10.34, 5.14, 5.7], "N49": [0.23, 3.69, 4.44], "N50": [5.63, 1.62, 9.89], "N51": [10.05, 7.76, 2.96], "N52": [3.91, 2.9, 8.22], "N53": [7.1, 3.12, 1.54], "N54": [10.97, 0.22, 9.98], "N55": [10.61, 5.93, 0.98], "N56": [6.92, 8.76, 1.93], "N57": [2.43, 7.35, 1.59], "N58": [1.17, 5.76, 5.88], "N59": [7.54, 6.77, 7.94], "N60": [4.01, 4.24, 5.27], "N61": [8.91, 9.77, 4.66], "N62": [9.94, 2.92, 1.15], "N63": [0.44, 0.64, 4.34], "N64": [1.34, 2.36, 2.03], "O65": [7.81, 0.49, 0.48], "O66": [2.09, 2.67, 5.9], "O67": [2.11, 5.72, 8.95], "O68": [8.9, 4.61, 9.66], "O69": [4.2, 10.71, 7.72], "O70": [7.63, 6.11, 1.67], "O71": [6.78, 3.27, 7.34], "O72": [4.57, 9.62, 1.08], "O73": [3.02, 9.17, 5.45], "O74": [9.3, 10.03, 7.61], "O75": [10.4, 6.51, 8.54], "O76": [9.11, 2.01, 3.49], "O77": [2.49, 4.97, 3.18], "O78": [5.52, 0.72, 2.81], "O79": [7.65, 7.43, 4.01], "O80": [5.82, 6.76, 5.47], "O81": [5.45, 9.88, 4.54], "O82": [2.95, 9.04, 9.32], "O83": [6.18, 4.7, 9.68], "O84": [9.08, 8.48, 9.84], "O85": [1.08, 3.29, 9.18], "O86": [6.74, 9.51, 9.01], "O87": [9.31, 4.34, 6.97], "O88": [0.32, 8.61, 0.16], "O89": [7.3, 8.9, 6.58], "O90": [1.45, 10.5, 6.86], "O91": [1.86, 7.89, 7.26], "O92": [5.19, 5.62, 2.85], "O93": [9.16, 4.6, 3.26], "O94": [9.42, 10.27, 2.18], "O95": [5.35, 7.35, 9.99], "O96": [3.42, 6.83, 4.88], "O97": [2.98, 11.21, 3.88], "O98": [8.21, 1.59, 5.94], "O99": [1.47, 10.12, 1.73], "O100": [6.74, 0.4, 7.42], "O101": [2.67, 4.52, 0.56], "O102": [4.75, 7.98, 3.2], "O103": [4.67, 8.42, 7.0], "O104": [4.6, 5.6, 7.75], "O105": [4.98, 1.72, 5.66], "O106": [6.62, 3.4, 4.35], "O107": [4.33, 3.03, 2.46], "O108": [2.53, 0.9, 10.01], "O109": [0.8, 8.6, 4.63], "O110": [8.37, 2.02, 8.99], "O111": [9.38, 6.77, 5.74], "O112": [10.42, 1.8, 7.26], "Al113": [1.09, 4.08, 6.74]}}, "gap_in_hse06_ev": 4.61, "gap_in_r2scan_ev": 3.72, "levels": [{"charges": "+3/+2", "above_valence_edge_in_hse06_ev": 3.13, "below_conduction_edge_in_hse06_ev": 1.47, "above_valence_edge_in_r2scan_ev": 2.43}, {"charges": "+2/+1", "above_valence_edge_in_hse06_ev": 2.33, "below_conduction_edge_in_hse06_ev": 2.28, "above_valence_edge_in_r2scan_ev": 1.76}, {"charges": "+3/+1", "above_valence_edge_in_hse06_ev": 2.73, "below_conduction_edge_in_hse06_ev": 1.88, "above_valence_edge_in_r2scan_ev": 2.1}], "vertical_levels": [{"from_charge": "+2", "to_charge": "+3", "above_valence_edge_in_hse06_ev": 0.09, "below_conduction_edge_in_hse06_ev": 4.52}, {"from_charge": "+2", "to_charge": "+1", "above_valence_edge_in_hse06_ev": 3.63, "below_conduction_edge_in_hse06_ev": 0.97}, {"from_charge": "+1", "to_charge": "+2", "above_valence_edge_in_hse06_ev": 1.01, "below_conduction_edge_in_hse06_ev": 3.6}], "u_by_charge_in_hse06_ev": {"+2": -0.81}, "states_in_hse06": [{"charge": "+3", "unpaired_electrons": 0, "lowest_of_the_charges_tried_at_fermi_levels": "below 2.73 eV", "formation_energy_in_r2scan_ev": -5.25, "correction_included_in_hse06_ev": 2.15, "bonds_of_the_added_Al": "O at 1.77, O at 1.81, O at 1.93, O at 2.02, O at 2.07 Å", "Al_atoms_that_moved_over_1.2_angstrom_and_may_have_moved_the_defect": 1, "unpaired_electrons_tried_in_either_method": [0], "starts": {"HSE06": 2, "r²SCAN": 11}, "largest_force_ev_per_angstrom": 0.031, "relaxed_positions_of_atoms_that_moved_over_0.15_angstrom": {"Al16": [5.86, 3.14, 8.76], "Al19": [1.23, 10.16, -0.2], "Al20": [2.77, 3.64, 1.93], "Al22": [10.57, 0.06, 8.16], "Al29": [3.38, 4.53, 8.87], "Al37": [2.03, 4.68, 4.71], "N49": [0.44, 3.68, 4.44], "N52": [4.05, 2.95, 8.18], "N58": [1.1, 5.88, 5.79], "N60": [3.86, 4.25, 5.23], "O66": [2.1, 2.3, 6.35], "O77": [2.5, 5.07, 3.01], "O85": [0.92, 3.12, 9.03], "O90": [1.4, 10.69, 6.98], "O93": [9.28, 4.65, 3.45], "O101": [2.78, 4.6, 0.44], "O108": [2.36, 1.07, 9.49], "O112": [10.55, 1.77, 7.36], "Al113": [1.48, 1.8, 7.93]}}, {"charge": "+2", "unpaired_electrons": 1, "carriers": "on or beside the defect", "formation_energy_in_r2scan_ev": -2.82, "correction_included_in_hse06_ev": 1.07, "bonds_of_the_added_Al": "O at 1.73, O at 1.78, O at 1.86, Al at 2.78 Å", "Al_atoms_that_moved_over_1.2_angstrom_and_may_have_moved_the_defect": 1, "atoms_with_most_spin": [{"atom": "Al113", "spin": 0.44}, {"atom": "Al2", "spin": 0.17, "from_the_added_atom_angstrom": 2.8, "bonds": "O at 1.83, N at 1.87, N at 1.95, N at 1.96, Al at 2.78 Å"}], "other_minima": [{"uncorrected_energy_over_this_in_hse06_ev": 0.49, "unpaired_electrons": 1, "carriers": "some trapped elsewhere in the film"}], "unpaired_electrons_tried_in_either_method": [1], "starts": {"HSE06": 2, "r²SCAN": 21}, "largest_force_ev_per_angstrom": 0.022, "relaxed_positions_of_atoms_that_moved_over_0.15_angstrom": {"Al2": [0.71, 1.87, 0.27], "Al16": [5.82, 3.12, 8.75], "Al24": [1.18, 6.19, 7.67], "Al29": [3.47, 4.62, 8.94], "Al33": [10.51, 4.36, 10.12], "Al37": [2.01, 4.61, 4.73], "N62": [10.12, 3.03, 0.92], "O66": [2.01, 2.45, 6.34], "O67": [2.33, 6.0, 9.05], "O76": [9.2, 2.04, 3.37], "O85": [0.67, 4.26, 8.32], "O112": [10.53, 1.89, 7.35], "Al113": [1.12, 2.66, 7.87]}}, {"charge": "+1", "unpaired_electrons": 0, "carriers": "on or beside the defect", "lowest_of_the_charges_tried_at_fermi_levels": "above 2.73 eV", "formation_energy_in_r2scan_ev": -1.05, "correction_included_in_hse06_ev": 0.34, "bonds_of_the_added_Al": "O at 1.76, O at 1.83, O at 1.96, Al at 2.54 Å", "Al_atoms_that_moved_over_1.2_angstrom_and_may_have_moved_the_defect": 1, "other_minima": [{"uncorrected_energy_over_this_in_hse06_ev": 0.24, "unpaired_electrons": 0}], "unpaired_electrons_tried_in_either_method": [0, 2], "starts": {"HSE06": 2, "r²SCAN": 33}, "largest_force_ev_per_angstrom": 0.021, "relaxed_positions_of_atoms_that_moved_over_0.15_angstrom": {"Al2": [0.76, 1.95, 0.11], "Al16": [5.85, 3.1, 8.76], "Al24": [1.13, 6.15, 7.63], "Al29": [3.49, 4.6, 8.94], "Al33": [10.5, 4.34, 10.1], "Al37": [2.0, 4.59, 4.73], "N62": [10.08, 3.05, 0.97], "O66": [1.99, 2.5, 6.36], "O67": [2.29, 5.92, 9.01], "O68": [8.81, 4.73, 9.6], "O75": [10.34, 6.72, 8.45], "O85": [0.5, 4.35, 8.19], "O87": [9.22, 4.37, 6.84], "O108": [2.66, 0.76, 10.17], "Al113": [1.12, 2.72, 7.95]}}]}